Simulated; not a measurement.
{"material": "amorphous SiO₂/largely crystalline HfO₂ with an oxide layer of 50% Lu and 50% Yb", "family": "dipole layers between amorphous silica and largely crystalline hafnia", "design": {"dopant": "Lu", "codopant": "Yb", "share": 50}, "added_cations_1e14_per_cm2": {"Lu": 3.63, "Yb": 3.63}, "method": "Learned potentials made this structure. NEP89 quenched the two films, and PET-MAD relaxed them, and then, with every mass set to 25 u, melted the middle of the stack at 5000 K, held it at 3200 K for 4.5 ps, cooled it to 1400 K in 9 ps and then to 100 K, and relaxed it. r²SCAN in VASP at 420 eV (PAW, Γ point, dipole correction) then relaxed it for up to 12 steps, towards 0.12 eV/Å. Atoms tagged 0 stayed where the potentials put them, and those tagged 2 moved as one body. A threshold shift is the vacuum step of a blank, which is the same stack with a layer of HfO₂, less this stack's. The learned potential is poor for open 4f shells, so it melted Lu in place of Yb, and only the DFT relaxation tells the two apart. There Yb is trivalent, with its 4f electrons held in the core, so their levels are left out of the gap. Our DFT code has no PAW file of Eu, Gd or Yb with 4f in the core, so VASP calculated these cells. The undoped ones are our DFT code's.", "check_against_measurements": "This method missed its check: for six elements, differences between mean shifts were 0.32 V off, where 0.25 was allowed and predicting no change gives 0.44. That supports a large change's direction, and not its size. The other quantities are unchecked. No measured shift was compared for Lu. No measured shift was compared for Yb.", "limits": "There is no silicon channel, gate metal or fixed charge, and the layer was put at the interface by hand. The potentials have no explicit long-range electrostatics. PET-MAD's energies favour large dipoles more than r²SCAN's do, so it probably exaggerates differences between layers. The slab's free faces can set its gap. The melt's height is fixed by an assumed volume for each oxide, which the added thickness mostly repeats.", "note": "This is one small glass. Its step scatters from glass to glass by 0.6 to 1.2 V, depending on the layer, so only the mean of many is a prediction. A state's shares are of its weight inside VASP's PAW spheres, and another division would give other shares.", "zero_of_the_shifts": "The blank only adds HfO₂ to HfO₂, which should shift nothing, yet its vacuum step lies 0.26 ± 0.05 V from that of the stack with no layer, for an unknown cause. So the zero of these shifts is unsure by about that much, and those from the blank were mostly more negative than the measured ones.", "threshold_shift_of_all_cells_V": {"mean": -0.288, "standard_error": 0.083, "cells": 128, "mean_from_the_stack_with_no_layer": -0.023}, "r2SCAN": {"vacuum_step_hafnia_less_silica_eV": 1.125, "slab_gap_eV": 3.603, "highest_filled_state_shares": {"O": 0.88, "Si": 0.0, "Hf": 0.07, "Lu": 0.0, "Yb": 0.05}, "lowest_empty_state_shares": {"O": 0.52, "Si": 0.36, "Hf": 0.01, "Lu": 0.08, "Yb": 0.02}, "threshold_shift_V": -1.579, "largest_force_left_eV_per_angstrom": 0.538, "dopants": {"Lu": {"effective_coordination_number": 5.44, "oxygen_bond_angstrom": 2.208, "share_of_its_oxygens_on_Si": 0.88, "share_of_its_oxygens_on_Hf": 0.24}, "Yb": {"effective_coordination_number": 5.15, "oxygen_bond_angstrom": 2.213, "share_of_its_oxygens_on_Si": 0.3, "share_of_its_oxygens_on_Hf": 0.74}}, "Si_O_Si_bridges": 38, "oxygens_on_one_Si": 20, "O_O_bonds": 0}, "structure_from_the_learned_potentials": {"cell_angstrom": [10.5, 10.5, 29.0], "elements": "O O Si Si Si O O O Si O O Si O O Si O Si O Si Si O O O O O Si O Si O O O O Si O Si Si O O Si O O O O Si O O O O O O Si O O Si O O O O O O Si O Si O Si Si O O O Si Si O O O O O O O Hf O O Hf O Hf O Hf Hf O Hf O Hf Hf O O Hf O O O Hf O O O O O O Hf O O Hf O O Hf O O Hf O Hf O Hf O Hf Hf Hf O Hf O Hf O O O Hf O O O O O O O O O Hf O O Hf Lu O O Lu Lu O O O Yb Yb O O O O O Yb O O Lu Yb", "tags": "11100011100110011011101000011110000000100010011110101111001111101011100022111121112122111221121122212221122111211111211112212211121212112211111211111111111111111111", "positions_angstrom": [[5.158, 0.407, 11.028], [9.426, 2.074, 9.785], [1.36, 6.536, 11.122], [5.177, 0.056, 6.803], [10.236, 8.836, 7.188], [8.065, 0.122, 8.502], [4.364, 4.722, 13.903], [2.733, 10.494, 10.349], [8.673, 9.88, 15.245], [1.141, 4.42, 7.582], [4.697, 5.555, 5.622], [7.704, 4.451, 15.128], [5.926, 10.343, 13.825], [2.021, 5.082, 5.217], [1.091, 3.98, 6.016], [1.122, 6.038, 9.564], [3.776, 10.164, 11.582], [6.965, 6.523, 6.765], [8.047, 1.201, 9.79], [4.88, 5.236, 9.33], [0.414, 6.108, 12.364], [5.476, 10.496, 8.366], [8.136, 6.765, 9.189], [4.266, 1.364, 6.404], [8.49, 2.088, 6.773], [3.159, 6.142, 5.748], [2.283, 10.496, 5.432], [5.358, 1.094, 9.576], [2.712, 5.761, 11.668], [1.539, 2.323, 10.254], [4.903, 6.802, 9.68], [9.384, 10.019, 6.393], [2.674, 8.983, 5.946], [4.204, 9.258, 6.523], [2.622, 1.268, 6.416], [8.585, 3.684, 6.429], [8.774, 4.814, 7.61], [2.877, 6.382, 7.335], [2.547, 1.303, 9.476], [6.706, 0.15, 6.196], [2.934, 7.616, 5.064], [1.292, 8.655, 6.777], [0.183, 0.093, 10.922], [8.154, 0.487, 6.924], [1.854, 2.555, 5.837], [7.843, 0.778, 11.348], [3.296, 4.71, 9.183], [2.82, 2.897, 13.064], [5.332, 4.484, 10.669], [9.471, 7.399, 6.996], [4.284, 3.09, 13.837], [7.084, 4.106, 5.838], [8.024, 6.197, 11.845], [0.064, 1.719, 10.912], [6.658, 2.045, 9.5], [7.024, 3.977, 16.478], [10.009, 3.853, 5.583], [5.543, 4.683, 7.986], [7.134, 5.884, 14.468], [1.276, 8.158, 10.867], [8.041, 7.344, 10.702], [6.696, 8.277, 10.779], [0.028, 9.085, 10.362], [2.164, 1.002, 7.976], [5.241, 7.615, 11.069], [2.068, 5.464, 8.398], [10.449, 2.35, 12.339], [4.007, 2.081, 9.499], [10.229, 9.817, 15.8], [8.352, 6.4, 7.628], [6.032, 5.204, 6.512], [10.206, 9.215, 8.769], [9.379, 3.214, 22.292], [1.873, 10.075, 21.673], [7.488, 0.541, 19.77], [4.303, 6.842, 18.682], [5.942, 8.96, 19.03], [7.406, 6.68, 21.427], [3.316, 8.475, 22.121], [5.553, 3.235, 19.129], [7.742, 4.038, 20.468], [5.905, 7.021, 19.808], [9.958, 8.558, 23.936], [5.94, 3.573, 21.186], [1.904, 1.48, 23.598], [3.085, 1.438, 21.935], [7.046, 1.322, 13.121], [4.99, 5.58, 21.079], [4.047, 0.084, 15.038], [4.133, 3.257, 22.087], [8.691, 1.296, 22.087], [0.724, 0.025, 19.993], [3.133, 8.46, 20.135], [6.815, 4.631, 22.832], [5.976, 10.357, 20.977], [10.164, 1.706, 20.46], [9.77, 6.908, 22.05], [7.217, 7.622, 23.863], [5.941, 6.495, 22.911], [9.275, 4.91, 15.316], [9.884, 10.05, 21.796], [1.509, 3.43, 21.798], [1.985, 8.526, 23.751], [6.59, 1.831, 21.799], [4.413, 0.513, 19.822], [0.63, 6.801, 23.511], [1.727, 6.69, 21.813], [9.916, 0.032, 18.369], [2.262, 6.751, 19.2], [10.321, 2.288, 15.884], [1.896, 4.906, 23.821], [3.891, 9.237, 18.335], [9.078, 7.863, 17.74], [3.287, 0.07, 13.024], [8.033, 9.666, 18.456], [1.476, 4.174, 15.024], [8.724, 5.118, 22.052], [8.529, 0.637, 14.222], [0.686, 3.464, 19.857], [4.452, 8.639, 15.273], [9.459, 6.981, 19.504], [3.028, 5.051, 22.112], [0.516, 3.263, 23.492], [8.375, 8.521, 20.202], [8.386, 8.418, 22.458], [9.9, 1.298, 23.779], [0.234, 4.177, 16.697], [10.057, 5.139, 20.34], [0.615, 8.081, 19.544], [7.384, 10.212, 22.455], [0.695, 0.833, 16.91], [9.92, 5.089, 23.832], [2.03, 0.052, 18.332], [5.401, 8.266, 21.674], [7.333, 6.034, 18.758], [0.716, 6.977, 14.877], [3.946, 6.642, 23.173], [4.312, 10.399, 22.359], [2.403, 4.854, 19.962], [2.464, 8.052, 17.506], [7.411, 4.059, 18.46], [5.414, 6.899, 12.515], [0.76, 5.896, 17.826], [0.692, 10.148, 23.385], [2.196, 5.763, 13.924], [7.644, 10.009, 16.492], [4.032, 8.605, 11.349], [9.348, 6.616, 13.802], [3.384, 3.708, 11.21], [5.346, 2.729, 12.606], [1.444, 2.858, 17.916], [7.495, 3.387, 13.874], [1.05, 2.233, 14.122], [0.502, 7.902, 16.751], [2.067, 0.736, 15.423], [8.335, 8.461, 14.444], [4.552, 2.128, 15.062], [2.178, 1.757, 20.148], [4.31, 0.302, 17.1], [3.716, 1.944, 18.491], [9.393, 3.709, 18.184], [9.254, 8.357, 11.05], [6.304, 4.905, 12.64], [6.122, 8.113, 14.227]]}, "structure_after_r2SCAN": {"cell_angstrom": [10.5, 10.5, 29.0], "elements": "O O Si Si Si O O O Si O O Si O O Si O Si O Si Si O O O O O Si O Si O O O O Si O Si Si O O Si O O O O Si O O O O O O Si O O Si O O O O O O Si O Si O Si Si O O O Si Si O O O O O O O Hf O O Hf O Hf O Hf Hf O Hf O Hf Hf O O Hf O O O Hf O O O O O O Hf O O Hf O O Hf O O Hf O Hf O Hf O Hf Hf Hf O Hf O Hf O O O Hf O O O O O O O O O Hf O O Hf Lu O O Lu Lu O O O Yb Yb O O O O O Yb O O Lu Yb", "tags": "11100011100110011011101000011110000000100010011110101111001111101011100022111121112122111221121122212221122111211111211112212211121212112211111211111111111111111111", "positions_angstrom": [[5.172, 0.329, 11.036], [9.428, 2.062, 9.734], [1.35, 6.49, 11.117], [5.177, 0.056, 6.803], [10.236, 8.836, 7.188], [8.065, 0.122, 8.502], [4.317, 4.567, 13.756], [2.764, 10.427, 10.303], [8.689, 9.52, 14.939], [1.141, 4.42, 7.582], [4.697, 5.555, 5.622], [7.716, 4.157, 14.971], [5.817, 10.144, 13.801], [2.021, 5.082, 5.217], [1.091, 3.98, 6.016], [1.116, 6.045, 9.539], [3.77, 10.09, 11.567], [6.965, 6.523, 6.765], [8.052, 1.189, 9.778], [4.886, 5.22, 9.34], [0.374, 5.961, 12.285], [5.476, 10.496, 8.366], [8.122, 6.765, 9.171], [4.266, 1.364, 6.404], [8.49, 2.088, 6.773], [3.159, 6.142, 5.748], [2.283, 10.496, 5.432], [5.364, 1.065, 9.603], [2.705, 5.713, 11.643], [1.542, 2.29, 10.218], [4.904, 6.767, 9.75], [9.384, 10.019, 6.393], [2.674, 8.983, 5.946], [4.204, 9.258, 6.523], [2.622, 1.268, 6.416], [8.585, 3.684, 6.429], [8.774, 4.814, 7.61], [2.877, 6.382, 7.335], [2.561, 1.261, 9.48], [6.706, 0.15, 6.196], [2.934, 7.616, 5.064], [1.292, 8.655, 6.777], [0.202, 0.066, 10.885], [8.154, 0.487, 6.924], [1.854, 2.555, 5.837], [7.859, 0.698, 11.297], [3.296, 4.693, 9.164], [2.804, 2.74, 12.895], [5.332, 4.43, 10.654], [9.471, 7.399, 6.996], [4.244, 2.935, 13.704], [7.084, 4.106, 5.838], [7.986, 6.07, 11.773], [0.063, 1.695, 10.854], [6.656, 2.025, 9.496], [6.965, 3.532, 16.211], [10.009, 3.853, 5.583], [5.543, 4.683, 7.986], [7.17, 5.65, 14.431], [1.271, 8.12, 10.895], [8.031, 7.287, 10.711], [6.696, 8.224, 10.802], [0.025, 9.042, 10.364], [2.164, 1.002, 7.976], [5.262, 7.562, 11.171], [2.068, 5.464, 8.398], [10.437, 2.297, 12.289], [4.014, 2.047, 9.512], [10.21, 9.482, 15.501], [8.352, 6.4, 7.628], [6.032, 5.204, 6.512], [10.206, 9.215, 8.769], [9.398, 2.533, 21.925], [1.892, 9.394, 21.306], [7.468, -0.153, 19.429], [4.349, 5.765, 18.364], [5.824, 8.349, 18.606], [7.416, 6.019, 21.072], [3.334, 7.794, 21.755], [5.596, 2.731, 18.85], [7.766, 3.391, 20.138], [5.786, 6.386, 19.474], [9.976, 7.878, 23.57], [5.983, 2.909, 20.909], [1.922, 0.799, 23.231], [3.103, 0.758, 21.568], [6.951, 1.146, 13.053], [5.004, 4.9, 20.787], [4.032, -0.023, 14.99], [4.152, 2.576, 21.721], [8.709, 0.615, 21.72], [0.685, -0.7, 19.671], [3.32, 7.743, 19.703], [6.833, 3.95, 22.465], [5.963, 9.738, 20.674], [10.093, 1.015, 20.089], [9.788, 6.228, 21.684], [7.235, 6.941, 23.496], [5.96, 5.814, 22.544], [9.292, 4.558, 15.153], [9.903, 9.369, 21.43], [1.527, 2.75, 21.431], [2.003, 7.846, 23.385], [6.66, 1.172, 21.485], [4.454, 0.233, 19.713], [0.649, 6.12, 23.145], [1.746, 6.01, 21.446], [9.843, -0.602, 18.011], [2.416, 6.043, 18.825], [10.3, 1.893, 15.602], [1.915, 4.225, 23.454], [3.873, 8.788, 17.799], [9.103, 7.254, 17.404], [3.211, -0.001, 12.986], [7.994, 8.982, 18.151], [1.494, 3.837, 14.895], [8.742, 4.438, 21.686], [8.401, 0.401, 14.123], [0.598, 2.784, 19.6], [4.507, 8.577, 15.633], [9.517, 6.329, 19.164], [3.046, 4.37, 21.746], [0.534, 2.582, 23.125], [8.39, 7.878, 19.831], [8.405, 7.737, 22.091], [9.918, 0.617, 23.413], [0.18, 3.75, 16.504], [10.07, 4.489, 20.01], [0.642, 7.538, 19.164], [7.402, 9.531, 22.089], [0.622, 0.48, 16.723], [9.939, 4.408, 23.466], [1.871, -0.806, 17.881], [5.419, 7.586, 21.308], [7.333, 5.504, 18.477], [0.695, 6.695, 14.825], [3.964, 5.961, 22.806], [4.33, 9.718, 21.993], [2.428, 4.105, 19.587], [2.649, 7.294, 17.165], [7.375, 3.558, 18.188], [5.456, 6.859, 12.621], [0.727, 5.406, 17.627], [0.71, 9.467, 23.019], [2.11, 5.502, 13.894], [7.521, 9.238, 16.091], [4.023, 8.532, 11.38], [9.366, 6.341, 13.745], [3.396, 3.687, 11.175], [5.318, 2.59, 12.495], [1.348, 2.29, 17.67], [7.473, 3.194, 13.64], [1.122, 1.888, 13.957], [0.582, 7.71, 16.737], [2.046, 0.392, 15.282], [8.389, 8.212, 13.971], [4.478, 1.976, 14.944], [2.064, 1.011, 19.789], [4.196, 0.18, 17.011], [3.714, 1.704, 18.413], [9.328, 3.172, 17.869], [9.255, 8.296, 11.016], [6.282, 4.829, 12.599], [6.229, 8.012, 14.494]]}, "run_times": ["melt and quench of 2 cells with the learned potential PET-MAD, 64 runs (164 atoms): 2,031 to 5,452 s each on 4 vCPUs (AMD EPYC, Intel Xeon).", "r²SCAN relaxation in VASP, 128 runs (164 atoms): 2,058 to 8,592 s each on 16 vCPUs (AMD EPYC, Intel Xeon).", "HSE06 single point in VASP, 4 runs (164 atoms): 1,301 to 2,022 s each on 16 vCPUs (AMD EPYC, Intel Xeon)."]}